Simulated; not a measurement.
{"formula": "LaMgNiGa2", "space_group": "Imm2", "property": "optical response and colour of a metal", "method": {"name": "r²SCAN", "program": "dft", "known_error": "In our tests on 21 metals, its reflectance near 633 nm missed the measured one by 4 percentage points in the median, but by 19 to 28 in copper, TiN and AuAl₂, and in an earlier test by 38 in VN."}, "notes": ["The spectrum is that of independent particles, without local fields or spin–orbit coupling. The free electrons' damping isn't calculated, but taken as 0.1 eV. The transitions between bands are smeared by 0.1 eV, and their lifetimes, which would smooth peaks and dips, are left out.", "A reflectance is a flat surface's at normal incidence, and the colour is that of its mirror reflection in daylight. They and ε are means over polarisations. The film is free-standing and has that mean ε, and the sunlight is AM1.5G. The sphere is far smaller than the wavelength, and a value for a range is a mean over photon energy.", "r²SCAN misplaces the f levels of La, so the transitions from or to them are unreliable.", "The lowest plasmon is taken as the first energy at which ε₁ rises through zero with an ε₂ under 2, or under 5 if that zero is sharp. The strongest peak of energy loss can lie far higher. Over 8 eV ε₁ often grazes zero, so the plasmon can be many eV wide, and another zero could have counted. Its energy hasn't been tested against measurement."], "structure": {"cell": {"a": 4.253, "b": 4.295, "c": 10.83}, "sites": [["La", "2a", 0, 0, 0], ["Mg", "2b", 0, 0.5, 0.2458], ["Ni", "2a", 0, 0, 0.6174], ["Ga", "2a", 0, 0, 0.3997], ["Ga", "2b", 0, 0.5, 0.7399]], "relaxed_in": "r²SCAN", "starting_structure": "a calculated one from the Alexandria database"}, "values": {"unscreened_plasma_energy_of_free_electrons_eV": 4.29, "polarisation_of_plasmon_and_onset": "none, as they are those of the mean ε", "lowest_plasmon_eV": 13.03, "interband_onset_eV": null, "reflectance_percent": {"450 nm": 53, "550 nm": 52, "633 nm": 53, "650 nm": 53}, "permittivity_at_633_nm": {"ε1": -1.0, "ε2": 18}, "interband_ε2": {"0.5 eV": 60, "0.75 eV": 51, "1 eV": 30, "1.25 eV": 25, "1.5 eV": 19, "2 eV": 18, "3 eV": 12, "5 eV": 6.3}, "plasmonic_quality_−ε1/ε2_at_633_nm": 0.06, "colour_CIELAB": {"L*": 77, "a*": 1, "b*": -1, "C*": 1}, "sunlight_absorbed_by_an_opaque_piece_percent": 41, "daylight_through_a_10_nm_film_percent": 26, "width_of_hyperbolic_range_eV": 0.0, "absorption_of_a_small_sphere_in_water_um2_per_um3": {"400 to 700 nm": 17, "700 to 1350 nm": 6.3}, "mean_interband_ε2_from_800_to_2500_nm": 35}, "ground_state": {"method": "r²SCAN", "program": "dft", "energy_above_hull_meV_per_atom": 71, "magnetic_order": "none"}, "notes_on_the_results": {"notes": ["With the transitions between bands, the lowest plasmon lies at 13.03 eV, where the mean ε₁ rises through zero and ε₂, with the free electrons' part, is 0.42.", "The mean ε₂ of the transitions between bands is already over 1 at 0.3 eV, the lowest energy that is looked at, so no onset is given. A clear window, in which it stays under 1 just above the plasmon, is looked for only where the plasmon lies under 5 eV.", "At 633 nm, depending on the polarisation, it reflects 56% along a, 53% along b and 51% along c, a contrast of 5 points.", "The absorption of a small sphere of it in water has no strong, clear peak between 0.5 and 5 eV, but rises to 83 μm² per μm³ by 5 eV. The sphere's plasmon needs ε₁ near −3.5 and a small ε₂.", "From 3.80 eV to 4.09 eV, ε₁ is negative for one polarisation and positive for another, and that is the widest of several such stretches. But to count as hyperbolic it has to be larger in size than ε₂ in both, and no such range is 0.05 eV wide. Within that stretch it comes nearest at 3.96 eV, where ε is −3.0 + 9.7i along a, 0.50 + 9.8i along b and −2.4 + 10i along c."]}, "run_times": {"this_property": ["r²SCAN single point with independent-particle optics (5 atoms, 576 k-points, 81 bands, k·p interpolation between the k-points): 65 s on 4 vCPUs (AMD EPYC)."]}}